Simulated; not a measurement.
{"material": "amorphous Al₅₉Ti₃₁Si₁₀ oxide", "family": "optical oxide films and glasses", "design": {"base": "Al", "second": "Ti", "second_percent": 31, "third": "Si", "third_percent": 10, "fourth": null, "fourth_percent": 0}, "nominal_atomic_percent": {"Al": 21.81, "O": 63.03, "Si": 3.7, "Ti": 11.46}, "method": "One cell of this glass, which learned potentials quenched from the melt and DFT then relaxed. One cell's values scatter about the glass's. Springs kept the hot anions from pairing. So fast a quench leaves more disorder than a real glass has, and the composition may really crystallise or unmix. VASP then calculated the cells in r²SCAN+rVV10 at one k-point, without spin. A cell counts as relaxed if no force is over 0.15 eV/Å. A learned potential proposes how the ions follow a strain or a field, and directions in which it slides are pinned. That can leave one cell's modulus a fifth too high. The moduli are Voigt's averages, an upper bound. Neighbours are counted within 1.32 times the cation's usual distance to its three nearest anions, and their means are over the cations. The mean bond length averages each kind of bond's median. The formation energy is from the elements' crystals and molecules, whose runs had their own cutoff and k-meshes, with no correction. The electrons' responses are plain r²SCAN's. The spectrum is of independent electrons on a finer mesh, with the empty bands raised by HSE06's shift. Tauc's line is fitted where α is 30,000 to 200,000 per cm, and no gap is given where it ends well below the cells' lowest transitions. The index is at 633 nm, from ε∞ in a finite field, with that spectrum's dispersion.", "check_against_measurements": {"summary": "Against measurements on dense films and bulk glasses of oxides and oxynitrides, this method's mean error, and its root-mean-square error in a change, were: density 1% low and 5% (45 cases); Young's modulus 18% low and 21% (29 cases); index 1% high and 3% (34 cases); dielectric constant κ 3% low and 37% (76 cases); Tauc gap 13% low and 23% (31 cases, and 1 with no value). Over amorphous materials of all sorts, they were 1% high and 2% for 50 bond lengths, and 1% high and 13% for 53 coordination numbers. No formation energy or thermal conductivity was compared.", "properties": {"density": {"bar": "met", "least_change_taken_as_resolved": "12%"}, "Young's modulus": {"bar": "missed, with an error in a change of 21% (23% among films), against a bar of 11% and 64% for predicting no change", "least_change_taken_as_resolved": "26%"}, "refractive index": {"bar": "missed, with an error in a change of 4.1% among films, against a bar of 3.5% and 19% for predicting no change", "least_change_taken_as_resolved": "7%"}, "dielectric constant κ": {"bar": "missed, with an error in a change of 37% (45% among films), against a bar of 15% and 90% for predicting no change", "least_change_taken_as_resolved": "57%"}, "Tauc gap": {"bar": "missed, with an error in a change of 23%, against a bar of 9% and 39% for predicting no change", "least_change_taken_as_resolved": "26%"}, "mean bond length": {"bar": "missed, with an error in a change of 2.7% among films, against a bar of 2% and 22% for predicting no change", "least_change_taken_as_resolved": "4%"}, "mean coordination number": {"bar": "missed, with an error in a change of 13% (15% among films), against a bar of 10% and 69% for predicting no change", "least_change_taken_as_resolved": "17%"}}}, "atoms_in_the_cell": {"Al": 22, "O": 63, "Si": 4, "Ti": 11}, "density_g_per_cm3": 3.358, "youngs_modulus_gpa": 144.786, "mean_coordination": 4.946, "mean_bond_length_angstrom": 1.848, "formation_energy_ev_per_atom": -3.215, "bulk_modulus_gpa": 117.799, "shear_modulus_gpa": 55.895, "failures": [], "structure_from_the_learned_potential": {"cubic_cell_side_angstrom": 10.349, "positions_angstrom": {"Al": [[0.09, 10.34, 5.057], [6.268, 1.857, 9.805], [4.283, 3.306, 3.375], [5.142, 9.703, 7.794], [4.854, 2.404, 7.292], [4.283, 7.756, 5.892], [6.676, 7.053, 7.309], [3.506, 3.143, 10.145], [7.532, 4.185, 3.202], [8.299, 7.869, 9.631], [2.682, 7.781, 8.649], [8.7, 5.767, 5.119], [4.477, 0.05, 0.898], [8.991, 5.902, 1.694], [4.53, 0.63, 4.947], [5.527, 4.921, 5.582], [7.543, 3.939, 7.628], [0.636, 6.789, 3.598], [1.555, 4.362, 1.934], [5.374, 8.134, 10.105], [3.314, 6.209, 3.861], [1.355, 6.11, 6.402]], "O": [[3.132, 3.423, 2.066], [1.31, 0.114, 3.73], [8.439, 2.336, 7.418], [3.839, 7.175, 9.848], [6.654, 8.058, 8.845], [5.824, 6.537, 0.528], [4.712, 2.269, 9.023], [1.743, 5.437, 3.323], [6.983, 5.106, 4.62], [8.342, 10.202, 6.55], [7.093, 3.359, 9.364], [3.421, 2.851, 6.459], [9.256, 9.194, 4.354], [5.236, 6.311, 6.606], [8.851, 4.446, 6.348], [1.593, 3.177, 0.113], [8.488, 0.365, 2.419], [4.82, 7.289, 4.208], [9.148, 2.425, 0.467], [3.784, 8.489, 7.471], [0.748, 0.971, 0.982], [6.857, 0.639, 8.625], [10.164, 3.926, 8.851], [1.234, 4.29, 6.413], [2.801, 6.682, 5.618], [6.008, 1.145, 1.079], [3.617, 9.478, 4.81], [0.054, 6.543, 5.278], [3.188, 10.038, 2.196], [0.813, 9.554, 6.431], [4.737, 9.749, 9.563], [7.534, 6.986, 2.368], [5.992, 8.752, 6.45], [7.899, 7.207, 5.942], [7.174, 5.571, 8.234], [4.872, 0.753, 6.698], [10.12, 1.741, 5.337], [9.947, 7.446, 2.328], [3.411, 1.49, 0.647], [9.601, 0.557, 8.781], [0.134, 5.072, 1.007], [4.768, 4.449, 0.112], [7.594, 4.585, 1.464], [9.124, 5.224, 3.433], [1.629, 9.053, 9.174], [8.352, 2.611, 3.196], [2.081, 7.871, 3.44], [1.124, 2.148, 7.742], [2.468, 5.45, 0.579], [5.317, 8.827, 1.43], [8.463, 6.272, 10.31], [1.519, 6.447, 8.185], [3.654, 1.723, 3.847], [8.321, 8.92, 0.655], [9.393, 8.098, 8.327], [2.735, 4.104, 8.649], [6.874, 8.807, 3.626], [4.187, 6.244, 2.203], [6.172, 0.76, 4.303], [0.832, 2.773, 2.71], [5.983, 3.147, 3.007], [6.029, 3.559, 6.684], [4.199, 4.663, 4.455]], "Si": [[8.256, 0.779, 7.839], [2.544, 9.394, 3.56], [4.084, 5.883, 0.592], [2.212, 3.331, 7.336]], "Ti": [[9.702, 1.77, 2.06], [0.257, 9.38, 8.118], [2.291, 1.556, 2.177], [1.026, 5.003, 9.642], [6.892, 1.432, 2.835], [7.613, 8.941, 5.291], [10.05, 2.991, 6.545], [5.776, 7.447, 2.6], [6.928, 5.092, 10.204], [0.217, 2.134, 9.74], [8.521, 8.696, 2.419]]}}, "structure_relaxed_by_dft": {"cubic_cell_side_angstrom": 10.348, "positions_angstrom": {"Al": [[0.092, 10.334, 5.058], [6.259, 1.854, 9.804], [4.289, 3.308, 3.384], [5.14, 9.707, 7.798], [4.854, 2.403, 7.284], [4.282, 7.761, 5.895], [6.684, 7.056, 7.309], [3.506, 3.147, 10.124], [7.534, 4.188, 3.203], [8.291, 7.87, 9.634], [2.682, 7.78, 8.653], [8.699, 5.772, 5.122], [4.469, 0.048, 0.904], [8.991, 5.893, 1.684], [4.543, 0.62, 4.948], [5.53, 4.927, 5.584], [7.55, 3.935, 7.629], [0.622, 6.777, 3.591], [1.564, 4.37, 1.928], [5.377, 8.138, 10.113], [3.31, 6.211, 3.863], [1.357, 6.111, 6.399]], "O": [[3.132, 3.426, 2.084], [1.312, 0.121, 3.726], [8.444, 2.332, 7.413], [3.839, 7.18, 9.853], [6.648, 8.059, 8.843], [5.824, 6.538, 0.538], [4.708, 2.268, 9.016], [1.742, 5.435, 3.327], [6.983, 5.112, 4.618], [8.351, 10.184, 6.56], [7.097, 3.351, 9.36], [3.416, 2.841, 6.45], [9.25, 9.202, 4.348], [5.242, 6.317, 6.605], [8.841, 4.451, 6.351], [1.595, 3.18, 0.106], [8.477, 0.372, 2.413], [4.819, 7.297, 4.207], [9.155, 2.437, 0.475], [3.784, 8.494, 7.474], [0.744, 0.965, 0.958], [6.847, 0.64, 8.619], [10.15, 3.952, 8.841], [1.23, 4.295, 6.412], [2.802, 6.686, 5.614], [6.004, 1.152, 1.082], [3.62, 9.473, 4.803], [0.053, 6.544, 5.279], [3.181, 10.038, 2.188], [0.822, 9.547, 6.429], [4.733, 9.752, 9.567], [7.545, 6.979, 2.378], [5.991, 8.759, 6.445], [7.897, 7.212, 5.938], [7.174, 5.57, 8.233], [4.873, 0.753, 6.699], [10.111, 1.729, 5.336], [9.947, 7.443, 2.309], [3.417, 1.505, 0.66], [9.592, 0.546, 8.791], [0.137, 5.064, 1.01], [4.776, 4.446, 0.106], [7.589, 4.585, 1.462], [9.13, 5.232, 3.432], [1.621, 9.046, 9.187], [8.358, 2.614, 3.191], [2.069, 7.867, 3.434], [1.112, 2.149, 7.744], [2.477, 5.437, 0.584], [5.314, 8.832, 1.441], [8.456, 6.275, 10.311], [1.526, 6.451, 8.177], [3.678, 1.714, 3.839], [8.291, 8.927, 0.655], [9.381, 8.099, 8.327], [2.733, 4.107, 8.64], [6.876, 8.809, 3.617], [4.19, 6.239, 2.21], [6.193, 0.746, 4.316], [0.847, 2.764, 2.697], [5.991, 3.146, 3.016], [6.031, 3.561, 6.682], [4.203, 4.668, 4.459]], "Si": [[8.255, 0.775, 7.841], [2.542, 9.388, 3.554], [4.088, 5.883, 0.592], [2.204, 3.327, 7.329]], "Ti": [[9.701, 1.76, 2.063], [0.256, 9.373, 8.115], [2.306, 1.573, 2.196], [1.017, 4.999, 9.632], [6.891, 1.43, 2.833], [7.602, 8.947, 5.292], [10.036, 2.996, 6.529], [5.775, 7.44, 2.603], [6.923, 5.08, 10.193], [0.23, 2.098, 9.763], [8.518, 8.687, 2.419]]}}, "run_times": ["melt and quench on the learned potential PET-MAD-S 1.6 (with VASP's single points, to correct its pressure), 6 runs (100 to 103 atoms): 3,008 to 3,181 s each on 4 vCPUs (Intel Xeon).", "r²SCAN+rVV10 relaxation in VASP, 6 runs (100 to 103 atoms): 377 to 1,950 s each on 16 vCPUs (AMD EPYC, Intel Xeon).", "r²SCAN response to a field in VASP, 4 runs (100 to 103 atoms): 650 to 1,334 s each on 16 vCPUs (AMD EPYC, Intel Xeon).", "r²SCAN+rVV10 force constants in VASP, 4 runs (100 to 103 atoms): 459 to 745 s each on 16 vCPUs (AMD EPYC, Intel Xeon).", "r²SCAN+rVV10 elastic constants in VASP, 6 runs (100 to 103 atoms): 640 to 1,030 s each on 16 vCPUs (AMD EPYC, Intel Xeon).", "HSE06 levels in VASP, 4 runs (100 to 103 atoms): 133 to 236 s each on 16 vCPUs (AMD EPYC, Intel Xeon).", "r²SCAN optical spectrum in VASP, 4 runs (100 to 103 atoms): 321 to 636 s each on 16 vCPUs (Intel Xeon)."]}